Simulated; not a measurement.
{"material": "amorphous Hf₅₅La₃₉Zr₆ oxide", "family": "amorphous high-κ oxides", "design": {"base": "Hf", "second": "Zr", "second_percent": 6, "third": "La", "third_percent": 39, "fourth": null, "fourth_percent": 0, "nitrogen": 0}, "nominal_atomic_percent": {"Hf": 19.61, "La": 13.9, "O": 64.35, "Zr": 2.14}, "method": "One cell of this glass, which learned potentials quenched from the melt and DFT then relaxed. One cell's values scatter about the glass's. Springs kept the hot anions from pairing. So fast a quench leaves more disorder than a real glass has, and the composition may really crystallise or unmix. VASP then calculated the cells in r²SCAN+rVV10 at one k-point, without spin. A cell counts as relaxed if no force is over 0.15 eV/Å. A learned potential proposes how the ions follow a strain or a field, and directions in which it slides are pinned. That can leave one cell's modulus a fifth too high. The moduli are Voigt's averages, an upper bound. Neighbours are counted within 1.32 times the cation's usual distance to its three nearest anions, and their means are over the cations. The mean bond length averages each kind of bond's median. The formation energy is from the elements' crystals and molecules, whose runs had their own cutoff and k-meshes, with no correction. The electrons' responses are plain r²SCAN's. The spectrum is of independent electrons on a finer mesh, with the empty bands raised by HSE06's shift. Tauc's line is fitted where α is 30,000 to 200,000 per cm, and no gap is given where it ends well below the cells' lowest transitions. The index is at 633 nm, from ε∞ in a finite field, with that spectrum's dispersion.", "check_against_measurements": {"summary": "Against measurements on dense films and bulk glasses of oxides and oxynitrides, this method's mean error, and its root-mean-square error in a change, were: density 1% low and 5% (45 cases); Young's modulus 18% low and 21% (29 cases); index 1% high and 3% (34 cases); dielectric constant κ 3% low and 37% (76 cases); Tauc gap 13% low and 23% (31 cases, and 1 with no value). Over amorphous materials of all sorts, they were 1% high and 2% for 50 bond lengths, and 1% high and 13% for 53 coordination numbers. No formation energy or thermal conductivity was compared.", "properties": {"density": {"bar": "met", "least_change_taken_as_resolved": "12%"}, "Young's modulus": {"bar": "missed, with an error in a change of 21% (23% among films), against a bar of 11% and 64% for predicting no change", "least_change_taken_as_resolved": "26%"}, "refractive index": {"bar": "missed, with an error in a change of 4.1% among films, against a bar of 3.5% and 19% for predicting no change", "least_change_taken_as_resolved": "7%"}, "dielectric constant κ": {"bar": "missed, with an error in a change of 37% (45% among films), against a bar of 15% and 90% for predicting no change", "least_change_taken_as_resolved": "57%"}, "Tauc gap": {"bar": "missed, with an error in a change of 23%, against a bar of 9% and 39% for predicting no change", "least_change_taken_as_resolved": "26%"}, "mean bond length": {"bar": "missed, with an error in a change of 2.7% among films, against a bar of 2% and 22% for predicting no change", "least_change_taken_as_resolved": "4%"}, "mean coordination number": {"bar": "missed, with an error in a change of 13% (15% among films), against a bar of 10% and 69% for predicting no change", "least_change_taken_as_resolved": "17%"}}}, "known_limit": "In the comparison with measurements, five of nine films with much La or Zr had a calculated κ of 1.6 to 1.8 times the measured one, though two of LaLuO₃ had a third too little. So a rise in κ that comes from adding either may not be real.", "atoms_in_the_cell": {"Hf": 19, "La": 14, "O": 63, "Zr": 2}, "density_g_per_cm3": 7.93, "youngs_modulus_gpa": 131.993, "mean_coordination": 6.514, "mean_bond_length_angstrom": 2.27, "formation_energy_ev_per_atom": -3.782, "static_dielectric_constant": 22.063, "refractive_index": 2.086, "tauc_gap_ev": 5.494, "bulk_modulus_gpa": 112.111, "shear_modulus_gpa": 50.62, "electronic_dielectric_constant": 4.226, "hse06_gap_between_levels_at_gamma_ev": 5.459, "failures": [], "structure_from_the_learned_potential": {"cubic_cell_side_angstrom": 11.121, "positions_angstrom": {"Hf": [[10.933, 2.121, 7.419], [9.004, 6.645, 10.044], [1.032, 4.284, 4.909], [7.839, 0.431, 2.758], [8.699, 4.064, 4.386], [8.651, 8.102, 4.952], [5.133, 0.588, 8.776], [11.036, 3.503, 10.327], [10.185, 5.478, 7.147], [10.646, 9.161, 7.786], [2.395, 0.476, 6.386], [7.522, 3.665, 0.823], [7.219, 9.221, 8.3], [7.286, 3.603, 8.115], [3.431, 6.998, 2.198], [3.064, 1.473, 3.442], [2.0, 10.091, 2.077], [9.994, 9.352, 1.537], [3.746, 8.459, 7.888]], "La": [[5.502, 6.156, 5.851], [5.243, 10.057, 0.66], [8.671, 0.849, 10.267], [1.517, 6.638, 9.854], [11.018, 2.268, 2.287], [7.945, 0.906, 6.177], [6.784, 6.504, 2.441], [1.774, 7.741, 5.131], [5.479, 6.078, 10.089], [5.209, 10.05, 4.56], [10.864, 6.092, 2.025], [3.606, 3.572, 7.756], [3.716, 3.1, 0.565], [1.896, 10.923, 9.892]], "O": [[6.456, 10.046, 2.639], [6.466, 0.992, 4.349], [1.419, 8.783, 8.584], [5.032, 7.488, 1.067], [0.171, 4.096, 8.374], [10.258, 0.965, 5.804], [3.183, 9.743, 6.268], [10.019, 0.154, 2.742], [7.263, 3.015, 10.031], [7.188, 1.721, 1.395], [7.427, 3.273, 6.006], [6.684, 4.615, 4.06], [10.606, 5.432, 10.747], [1.569, 2.593, 6.366], [7.747, 5.657, 0.063], [8.601, 10.182, 4.585], [10.429, 7.174, 8.434], [0.877, 5.815, 6.306], [10.656, 4.308, 3.586], [0.392, 9.118, 3.036], [8.563, 8.571, 6.961], [3.446, 4.505, 9.869], [4.356, 1.122, 10.606], [4.656, 6.245, 3.498], [5.768, 4.951, 8.01], [3.21, 1.193, 8.088], [1.555, 0.157, 4.408], [9.574, 2.807, 0.38], [8.516, 4.73, 2.356], [10.264, 3.733, 5.999], [8.718, 2.209, 3.724], [1.262, 3.433, 0.573], [5.687, 8.032, 7.62], [0.399, 10.208, 0.565], [3.968, 1.204, 5.243], [6.745, 7.853, 4.626], [1.865, 6.548, 0.985], [4.522, 2.709, 2.899], [0.717, 11.091, 7.484], [9.264, 10.179, 8.779], [3.914, 10.899, 2.703], [5.65, 4.447, 0.91], [5.726, 2.256, 7.827], [7.407, 7.854, 9.752], [10.805, 8.9, 5.745], [3.615, 7.251, 9.444], [9.173, 7.791, 2.96], [4.06, 10.019, 9.104], [1.904, 1.003, 1.755], [8.437, 10.434, 0.976], [1.653, 5.923, 3.699], [9.988, 7.808, 0.28], [8.613, 5.196, 8.453], [3.445, 6.977, 6.493], [9.06, 6.086, 5.48], [2.965, 9.515, 0.496], [6.677, 10.743, 9.747], [6.225, 10.669, 7.145], [4.36, 4.034, 5.641], [8.925, 2.135, 8.032], [0.138, 1.648, 9.445], [3.027, 8.586, 3.25], [1.769, 2.989, 3.583]], "Zr": [[5.617, 2.959, 4.576], [10.706, 10.617, 4.539]]}}, "structure_relaxed_by_dft": {"cubic_cell_side_angstrom": 11.097, "positions_angstrom": {"Hf": [[10.912, 2.126, 7.401], [8.98, 6.635, 10.006], [1.08, 4.288, 4.882], [7.819, 0.433, 2.763], [8.689, 4.069, 4.385], [8.651, 8.084, 4.948], [5.13, 0.597, 8.75], [10.994, 3.491, 10.308], [10.164, 5.468, 7.119], [10.627, 9.13, 7.759], [2.388, 0.482, 6.358], [7.485, 3.657, 0.831], [7.216, 9.201, 8.282], [7.271, 3.596, 8.107], [3.389, 6.902, 2.26], [3.069, 1.444, 3.422], [1.997, 10.054, 2.052], [9.971, 9.331, 1.536], [3.708, 8.439, 7.884]], "La": [[5.518, 6.153, 5.88], [5.244, 10.016, 0.66], [8.647, 0.841, 10.267], [1.562, 6.524, 9.792], [11.001, 2.265, 2.302], [7.923, 0.942, 6.166], [6.769, 6.525, 2.464], [1.794, 7.741, 5.133], [5.469, 6.086, 10.101], [5.226, 10.007, 4.583], [10.83, 6.071, 1.979], [3.597, 3.561, 7.721], [3.675, 3.094, 0.555], [1.896, 10.889, 9.865]], "O": [[6.457, 9.992, 2.641], [6.443, 0.993, 4.33], [1.455, 8.721, 8.497], [5.001, 7.446, 1.109], [0.19, 4.12, 8.359], [10.241, 0.971, 5.801], [3.18, 9.716, 6.229], [9.991, 0.149, 2.733], [7.238, 2.982, 10.013], [7.156, 1.711, 1.399], [7.424, 3.314, 5.997], [6.666, 4.609, 4.047], [10.55, 5.419, 10.73], [1.577, 2.594, 6.349], [7.726, 5.616, 0.043], [8.582, 10.172, 4.598], [10.41, 7.147, 8.422], [0.855, 5.834, 6.246], [10.654, 4.318, 3.589], [0.385, 9.099, 3.03], [8.573, 8.521, 6.961], [3.346, 4.522, 9.819], [4.342, 1.152, 10.572], [4.674, 6.275, 3.58], [5.745, 4.933, 8.023], [3.212, 1.191, 8.058], [1.54, 0.181, 4.394], [9.542, 2.801, 0.398], [8.498, 4.717, 2.347], [10.255, 3.723, 5.989], [8.707, 2.198, 3.733], [1.224, 3.462, 0.6], [5.666, 8.041, 7.579], [0.388, 10.192, 0.557], [3.961, 1.221, 5.234], [6.74, 7.858, 4.645], [1.853, 6.535, 0.96], [4.513, 2.701, 2.88], [0.72, 11.047, 7.461], [9.24, 10.16, 8.747], [3.907, 10.839, 2.704], [5.608, 4.437, 0.917], [5.734, 2.239, 7.755], [7.36, 7.829, 9.734], [10.782, 8.863, 5.721], [3.633, 7.278, 9.479], [9.152, 7.773, 2.954], [4.052, 10.015, 9.069], [1.923, 1.006, 1.722], [8.412, 10.419, 0.977], [1.752, 5.899, 3.656], [9.933, 7.796, 0.273], [8.597, 5.174, 8.426], [3.418, 6.926, 6.527], [9.013, 6.063, 5.457], [2.964, 9.516, 0.461], [6.655, 10.71, 9.734], [6.238, 10.652, 7.126], [4.301, 4.052, 5.598], [8.916, 2.145, 8.023], [0.153, 1.646, 9.428], [2.995, 8.546, 3.22], [1.781, 2.972, 3.568]], "Zr": [[5.584, 2.965, 4.558], [10.679, 10.592, 4.535]]}}, "run_times": ["melt and quench on the learned potential PET-MAD-S 1.6 (with VASP's single points, to correct its pressure), 6 runs (98 to 101 atoms): 5,364 to 8,869 s each on 4 vCPUs (AMD EPYC, Intel Xeon).", "r²SCAN+rVV10 relaxation in VASP, 6 runs (98 to 101 atoms): 555 to 10,649 s each on 16 vCPUs (AMD EPYC, Intel Xeon).", "r²SCAN response to a field in VASP, 4 runs (98 to 101 atoms): 1,913 to 5,750 s each on 16 vCPUs (AMD EPYC, Intel Xeon).", "r²SCAN+rVV10 force constants in VASP, 4 runs (98 to 101 atoms): 1,807 to 2,393 s each on 16 vCPUs (AMD EPYC, Intel Xeon).", "r²SCAN+rVV10 elastic constants in VASP, 6 runs (98 to 101 atoms): 1,647 to 3,402 s each on 16 vCPUs (AMD EPYC, Intel Xeon).", "HSE06 levels in VASP, 4 runs (98 to 101 atoms): 368 to 1,239 s each on 16 vCPUs (AMD EPYC, Intel Xeon).", "r²SCAN optical spectrum in VASP, 4 runs (98 to 101 atoms): 1,174 to 1,324 s each on 16 vCPUs (AMD EPYC, Intel Xeon)."]}